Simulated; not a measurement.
{"formula": "La2Pd3ZnP4", "space_group": "P-4m2", "property": "optical response and colour of a metal", "method": {"name": "r²SCAN", "program": "dft", "known_error": "In our tests on 21 metals, its reflectance near 633 nm missed the measured one by 4 percentage points in the median, but by 19 to 28 in copper, TiN and AuAl₂, and in an earlier test by 38 in VN."}, "notes": ["The spectrum is that of independent particles, without local fields or spin–orbit coupling. The free electrons' damping isn't calculated, but taken as 0.1 eV. The transitions between bands are smeared by 0.1 eV, and their lifetimes, which would smooth peaks and dips, are left out.", "A reflectance is a flat surface's at normal incidence, and the colour is that of its mirror reflection in daylight. They and ε are means over polarisations. The film is free-standing and has that mean ε, and the sunlight is AM1.5G. The sphere is far smaller than the wavelength, and a value for a range is a mean over photon energy. The dip is the lowest clear local minimum from 390 to 750 nm, and its place is only rough.", "r²SCAN misplaces the f levels of La, so the transitions from or to them are unreliable.", "The lowest plasmon is taken as the first energy at which ε₁ rises through zero with an ε₂ under 2, or under 5 if that zero is sharp. The strongest peak of energy loss can lie far higher. Over 8 eV ε₁ often grazes zero, so the plasmon can be many eV wide, and another zero could have counted. Its energy hasn't been tested against measurement."], "structure": {"cell": {"a": 4.342, "c": 9.637}, "sites": [["La", "2g", 0, 0.5, 0.2589], ["Pd", "1a", 0, 0, 0], ["Pd", "2g", 0, 0.5, 0.6112], ["Zn", "1b", 0.5, 0.5, 0], ["P", "1c", 0.5, 0.5, 0.5], ["P", "1d", 0, 0, 0.5], ["P", "2g", 0, 0.5, 0.8653]], "relaxed_in": "r²SCAN", "starting_structure": "a calculated one from the Alexandria database"}, "values": {"unscreened_plasma_energy_of_free_electrons_eV": 3.01, "least_unscreened_plasma_energy_over_polarisations_eV": 2.27, "polarisation_of_plasmon_and_onset": "across c", "lowest_plasmon_eV": 15.72, "interband_onset_eV": null, "reflectance_percent": {"450 nm": 46, "550 nm": 43, "633 nm": 41, "650 nm": 41}, "permittivity_at_633_nm": {"ε1": 6.2, "ε2": 13}, "dip_in_reflectance": {"wavelength_nm": 660, "reflectance_percent": 41}, "interband_ε2": {"0.5 eV": 65, "0.75 eV": 39, "1 eV": 25, "1.25 eV": 15, "1.5 eV": 13, "2 eV": 13, "3 eV": 13, "5 eV": 8.7}, "colour_CIELAB": {"L*": 72, "a*": -2, "b*": -3, "C*": 3}, "sunlight_absorbed_by_an_opaque_piece_percent": 49, "daylight_through_a_10_nm_film_percent": 30, "width_of_hyperbolic_range_eV": 0.0, "absorption_of_a_small_sphere_in_water_um2_per_um3": {"400 to 700 nm": 14, "700 to 1350 nm": 8.0}, "mean_interband_ε2_from_800_to_2500_nm": 28}, "ground_state": {"method": "r²SCAN", "program": "dft", "energy_above_hull_meV_per_atom": 85, "magnetic_order": "none"}, "notes_on_the_results": {"notes": ["The free electrons' plasma energy is 3.01 eV (3.3 across c and 2.3 along c). The plasmon is given for light polarised across c, where the crystal conducts best. That polarisation's ε₁ first rises through zero at 1.60 eV, but with an ε₂ of 12 that is too damped to count as a plasmon. The lowest zero that is sharp, or has little loss, is the plasmon at 15.72 eV.", "Up to 8 eV, the mean ε₂ of the transitions between bands has a local peak of 16 at 2.5 eV. For light polarised across c, the ε₂ of the transitions between bands is already over 1 at 0.3 eV, the lowest energy that is looked at, so no onset is given. A clear window, in which it stays under 1 just above the plasmon, is looked for only where the plasmon lies under 5 eV.", "At 633 nm, depending on the polarisation, it reflects 40% across c and 42% along c, a contrast of 2 points.", "The absorption of a small sphere of it in water has no strong, clear peak between 0.5 and 5 eV, but rises to 51 μm² per μm³ by 5 eV. The sphere's plasmon needs ε₁ near −3.5 and a small ε₂.", "From 0.76 eV to 1.60 eV, ε₁ is negative for one polarisation and positive for another, and that is the widest of several such stretches. But to count as hyperbolic it has to be larger in size than ε₂ in both, and no such range is 0.05 eV wide. Within that stretch it comes nearest at 1.28 eV, where ε is −9.3 + 15i across c and 8.8 + 16i along c."]}, "run_times": {"this_property": ["r²SCAN single point with independent-particle optics (10 atoms, 300 k-points, 75-point k-mesh for the optics, 148 bands, k·p interpolation between the k-points): 1.8 min on 4 vCPUs (AMD EPYC)."]}}